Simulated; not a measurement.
{"material": "HfO2 with Al on 12.5% of the cation sites and compensating vacancies on 3.12% of the O sites, with the dopants filling adjacent cation planes in turn, normal to the polar phase's c axis, stress-free", "wanted": "its permittivity, stiffness and piezoelectric constants", "series": ["HfO2 with 4 Al on cation sites and 2 anion vacancies, in a cell of 32 formula units, stress-free: the dopants' arrangement changes", "HfO2 with 2n Al on cation sites and n anion vacancies, in a cell of 32 formula units, with the dopants filling adjacent cation planes in turn, normal to the polar phase's c axis, stress-free: the number n changes", "HfO2 with 4 X on cation sites and 2 anion vacancies, in a cell of 32 formula units, with the dopants filling adjacent cation planes in turn, normal to the polar phase's c axis, stress-free: the element X changes"], "method": "Plane-wave PAW DFT in our DFT code, at 0 K, in a neutral periodic cell of 32 formula units, Hf28Al4O62, with a smooth cutoff centred at 570 eV (510 in HSE06). Structures were searched with the learned potential PET-MAD, and relaxed on the forces of r²SCAN+rVV10. Vacancies and guest anions are on the lowest sites that a search of each stress-free phase found. The search for the tetragonal phase leans against forms in which Hf and Zr lose their eighth bond, so such a form can lie lower. The cell's edges are relaxed and its angles held, but for the monoclinic one. Values in r²SCAN, PBEsol, LDA and HSE06 are each relaxed again in that functional, on its own lattice. Gaps are between the last filled and the first empty level on four k-points that include Γ, after a search for lower electronic states. Optical permittivities and Born charges are by perturbation theory, on k-points that our DFT code refines. The ions' harmonic response, the stiffness and the Berry phases are by finite differences on the k-point (¼, ¼, ¼), and in HSE06 on those four points.", "definitions": "Permittivities are relative and at fixed strain, stiffnesses are at fixed field, and piezoelectric constants are the proper ones. All are those of one domain, with no part from moving walls, hopping defects or a change of phase. Axes 1, 2 and 3 are x, y and z, which lie along or near each cell's a, b and c. In the polar phase a is the long axis, and c points along the polarisation as counted from the fluorite structure. The tetragonal phase has a cell like the fluorite's, and its fourfold axis is that of its largest shift, which is usually a. d33f is along c, with the plane across it clamped. A mean is a third of the trace. The effective polar frequency is that at which one vibration with all the Born charges' strength would give the ions' part of the permittivity. The shifts are means along axis 3, for a field or a strain along it, and linearity is tested only there. Coordinations are Hoppe's effective ones.", "known_errors": ["Mean errors of r²SCAN+rVV10 against measurements at room temperature, with marks that were set beforehand: monoclinic and polar fluorites' static permittivity, 17% on 4 values (mark 25%); bulk yttria-stabilised zirconia's static permittivity, 21% on 4 values (mark 20%) and 44% on 1 change with doping, which misses; doped tetragonal and cubic films' static permittivity, 41% on 6 values (mark 25%), which misses; yttria-stabilised zirconia's optical permittivity, 9% on 1 value (mark 10%).", "For HfO2 and its alloys alone, the sizes were off by these amounts: static permittivity −31 to +145% (8 values).", "For ZrO2 and its alloys alone, the sizes were off by these amounts: static permittivity −11 to +27% (6 values); optical permittivity +9% (1 value).", "Laboratories differ by up to about half on these permittivities. Stiffnesses, piezoelectric constants, strained films and uncompensated vacancies weren't checked against measurements.", "Against denser k-meshes, in one or two doped cells, the semilocal permittivities, stiffnesses and e33 moved by 0.2% at most, and the shears' e by under 2%, but the one k-point splits tetragonal HfO2's two equal principal values by up to 6%.", "In 16 polar cells VASP, along our DFT code's patterns of shifts, differed on average by 2.9% in the ions' part of ε33, 3.7% in e33 and 0.6% in C33.", "In 3 doped hafnias, the standard deviation between two or three quasi-random arrangements was 0 to 2% in the monoclinic phase's mean static permittivity, 1 to 5% in the polar one's, 18 to 39% in the tetragonal one's and 7 to 43% in e33.", "In 5 doped zirconias, the standard deviation between two or three quasi-random arrangements was 0 to 1% in the monoclinic phase's mean static permittivity, 1 to 10% in the polar one's, 2 to 7% in the tetragonal one's and 3 to 32% in e33."], "doubts": ["Some of these results are doubtful; see the notes after them."], "phases": {"polar orthorhombic (Pca2₁)": {"mean_static_permittivity": {"r²SCAN+rVV10": 21.5, "r²SCAN": 22.2, "PBEsol": 22.9, "LDA": 21.8, "HSE06": 21.8}, "static_permittivity_11_22_33": {"r²SCAN+rVV10": [18.5, 23.5, 22.7], "r²SCAN": [18.8, 24.4, 23.4], "PBEsol": [19.7, 25.1, 23.9], "LDA": [18.9, 23.8, 22.6], "HSE06": [18.2, 23.5, 23.7]}, "mean_optical_permittivity": {"r²SCAN+rVV10": 4.5, "r²SCAN": 4.47, "PBEsol": 4.88, "LDA": 4.91, "HSE06": 4.21}, "e33_C_per_m2": {"r²SCAN+rVV10": -1.11, "r²SCAN": -1.1, "PBEsol": -1.13, "LDA": -1.09, "HSE06": -1.3}, "e31_C_per_m2": {"r²SCAN+rVV10": -1.81, "r²SCAN": -2.17, "PBEsol": -1.85, "LDA": -1.4, "HSE06": -2.5}, "e32_C_per_m2": {"r²SCAN+rVV10": -1.2, "r²SCAN": -1.23, "PBEsol": -1.21, "LDA": -1.17, "HSE06": -1.38}, "e15_C_per_m2": {"r²SCAN+rVV10": -0.32, "r²SCAN": -0.42, "PBEsol": -0.35, "LDA": -0.21, "HSE06": -0.49}, "e24_C_per_m2": {"r²SCAN+rVV10": 0.83, "r²SCAN": 0.83, "PBEsol": 0.83, "LDA": 0.87, "HSE06": 0.72}, "d33_pm_per_V": {"r²SCAN+rVV10": -1.7, "r²SCAN": -1.7, "PBEsol": -2.1, "LDA": -1.6, "HSE06": -3.2}, "d31_pm_per_V": {"r²SCAN+rVV10": -5.8, "r²SCAN": -8.3, "PBEsol": -6.6, "LDA": -3.2, "HSE06": -13.6}, "d32_pm_per_V": {"r²SCAN+rVV10": -0.9, "r²SCAN": -0.5, "PBEsol": -0.8, "LDA": -1.4, "HSE06": -0.4}, "d15_pm_per_V": {"r²SCAN+rVV10": -7.4, "r²SCAN": -13.1, "PBEsol": -9.8, "LDA": -3.7, "HSE06": -31.8}, "d24_pm_per_V": {"r²SCAN+rVV10": 14.4, "r²SCAN": 14.4, "PBEsol": 16.7, "LDA": 13.9, "HSE06": 12.5}, "d33f_pm_per_V": {"r²SCAN+rVV10": -2.86, "r²SCAN": -3.01, "PBEsol": -3.14, "LDA": -2.78, "HSE06": -4.63}, "C11_C22_C33_GPa": {"r²SCAN+rVV10": [296, 387, 389], "r²SCAN": [264, 379, 381], "PBEsol": [281, 368, 367], "LDA": [336, 392, 398], "HSE06": [238, 376, 375]}, "C23_C13_C12_GPa": {"r²SCAN+rVV10": [130, 79, 121], "r²SCAN": [125, 67, 107], "PBEsol": [124, 76, 115], "LDA": [137, 104, 137], "HSE06": [118, 51, 95]}, "C44_C55_C66_GPa": {"r²SCAN+rVV10": [68, 46, 103], "r²SCAN": [70, 33, 95], "PBEsol": [61, 41, 97], "LDA": [68, 56, 111], "HSE06": [72, 17, 94]}, "Hill_bulk_and_shear_moduli_GPa": {"r²SCAN+rVV10": [185, 83], "r²SCAN": [174, 77], "PBEsol": [173, 76], "LDA": [206, 90], "HSE06": [158, 66]}, "gap_eV": {"r²SCAN+rVV10": 4.41, "r²SCAN": 4.44, "PBEsol": 3.94, "LDA": 3.94, "HSE06": 5.6}, "lattice_constants_A": {"r²SCAN+rVV10": [5.218, 4.991, 5.015], "r²SCAN": [5.244, 5.002, 5.029], "PBEsol": [5.213, 4.992, 5.015], "LDA": [5.158, 4.953, 4.97], "HSE06": [5.249, 5.004, 5.032]}, "what_explains_them_in_r²SCAN+rVV10": {"volume_per_cation_site_A3": 32.65, "density_g_per_cm3": 9.691, "by_element": {"Al": {"coordination": 4.5, "bond_A": 1.849, "bader_charge_e": 2.58, "mean_born_charge_e": 3.22, "shift_against_O_pm_per_MV_per_cm": 0.68, "shift_against_O_pm_per_percent_of_strain": -1.35}, "Hf": {"coordination": 6.5, "bond_A": 2.12, "bader_charge_e": 2.73, "mean_born_charge_e": 5.11, "shift_against_O_pm_per_MV_per_cm": 0.79, "shift_against_O_pm_per_percent_of_strain": -0.74}, "O": {"coordination": 3.1, "bond_A": 2.077, "bader_charge_e": -1.4, "mean_born_charge_e": -2.52}}, "largest_shear_stress_that_the_held_shape_leaves_GPa": 2.0, "anions'_mean_polar_shift_A": 0.21, "vacancies'_and_guest_anions'_sites": [{"what": "anion vacancy", "bonded_sites": ["Al", "Al", "Hf"], "nearest_dopant_A": 2.0, "nearest_vacancy_A": 5.0}, {"what": "anion vacancy", "bonded_sites": ["Al", "Al", "Hf"], "nearest_dopant_A": 2.0, "nearest_vacancy_A": 5.0}], "effective_polar_frequency_per_cm": 298, "ions'_part_of_the_permittivity_33": {"linear": 18.3, "between fields of ±1 MV/cm": 18.3}, "with_the_ions_clamped": {"e33_C_per_m2": 0.49, "C33_GPa": 456}, "ions'_part_of_e33_C_per_m2": {"linear": -1.59, "between strains of ±0.5%": -1.6}}}, "tetragonal (P4₂/nmc)": {"mean_static_permittivity": {"r²SCAN+rVV10": 25.2, "r²SCAN": 24.1, "PBEsol": 24.7, "LDA": 27.5, "HSE06": 23.8}, "static_permittivity's_principal_values": {"r²SCAN+rVV10": [16.6, 26.8, 32.3], "r²SCAN": [16.6, 24.4, 31.2], "PBEsol": [17.4, 25.6, 31.2], "LDA": [17.3, 29.5, 35.6], "HSE06": [16.4, 23.2, 31.7]}, "mean_optical_permittivity": {"r²SCAN+rVV10": 4.46, "r²SCAN": 4.42, "PBEsol": 4.81, "LDA": 4.86, "HSE06": 4.17}, "Hill_bulk_and_shear_moduli_GPa": {"r²SCAN+rVV10": [159, 59]}, "gap_eV": {"r²SCAN+rVV10": 4.79, "r²SCAN": 4.84, "PBEsol": 4.3, "LDA": 4.26, "HSE06": 6.0}, "lattice_constants_A": {"r²SCAN+rVV10": [5.185, 5.052, 5.013], "r²SCAN": [5.212, 5.069, 5.027], "PBEsol": [5.183, 5.059, 5.016], "LDA": [5.12, 5.009, 4.973], "HSE06": [5.211, 5.072, 5.03]}, "share_of_Hf_and_Zr_with_eight_bonds_of_those_that_vacancies_allow": {"r²SCAN+rVV10": 0.62, "r²SCAN": 0.33, "PBEsol": 0.43, "LDA": 0.67, "HSE06": 0.33}, "what_explains_them_in_r²SCAN+rVV10": {"volume_per_cation_site_A3": 32.83, "density_g_per_cm3": 9.638, "by_element": {"Al": {"coordination": 4.5, "bond_A": 1.823, "bader_charge_e": 2.58, "mean_born_charge_e": 3.16, "shift_against_O_pm_per_MV_per_cm": 0.92}, "Hf": {"coordination": 6.4, "bond_A": 2.12, "bader_charge_e": 2.73, "mean_born_charge_e": 5.07, "shift_against_O_pm_per_MV_per_cm": 1.08}, "O": {"coordination": 3.0, "bond_A": 2.068, "bader_charge_e": -1.4, "mean_born_charge_e": -2.49}}, "largest_shear_stress_that_the_held_shape_leaves_GPa": 1.1, "anions'_mean_tetragonal_shift_along_a_b_c_A": [0.33, 0.07, 0.01], "vacancies'_and_guest_anions'_sites": [{"what": "anion vacancy", "bonded_sites": ["Al", "Al", "Hf", "Hf"], "nearest_dopant_A": 2.1, "nearest_vacancy_A": 3.6}, {"what": "anion vacancy", "bonded_sites": ["Al", "Al", "Hf", "Hf"], "nearest_dopant_A": 2.1, "nearest_vacancy_A": 3.6}], "effective_polar_frequency_per_cm": 266, "ions'_part_of_the_permittivity_33": {"linear": 24.4, "between fields of ±1 MV/cm": 24.6}}}, "monoclinic (P2₁/c)": {"mean_static_permittivity": {"r²SCAN+rVV10": 17.0, "r²SCAN": 17.4, "PBEsol": 17.8, "LDA": 17.0, "HSE06": 16.9}, "static_permittivity's_principal_values": {"r²SCAN+rVV10": [14.4, 17.0, 19.6], "r²SCAN": [14.8, 17.4, 20.0], "PBEsol": [15.1, 17.7, 20.4], "LDA": [14.5, 17.0, 19.5], "HSE06": [14.5, 17.0, 19.2]}, "mean_optical_permittivity": {"r²SCAN+rVV10": 4.35, "r²SCAN": 4.32, "PBEsol": 4.7, "LDA": 4.73, "HSE06": 4.08}, "Hill_bulk_and_shear_moduli_GPa": {"r²SCAN+rVV10": [207, 89]}, "gap_eV": {"r²SCAN+rVV10": 4.72, "r²SCAN": 4.79, "PBEsol": 4.16, "LDA": 4.1, "HSE06": 5.94}, "lattice_constants_A": {"r²SCAN+rVV10": [5.295, 5.104, 5.067], "r²SCAN": [5.311, 5.117, 5.08], "PBEsol": [5.287, 5.104, 5.08], "LDA": [5.235, 5.059, 5.041], "HSE06": [5.311, 5.125, 5.08]}, "what_explains_them_in_r²SCAN+rVV10": {"angles_deg": [90.0, 90.0, 99.7], "volume_per_cation_site_A3": 33.74, "density_g_per_cm3": 9.377, "by_element": {"Al": {"coordination": 4.8, "bond_A": 1.871, "bader_charge_e": 2.59, "mean_born_charge_e": 3.26, "shift_against_O_pm_per_MV_per_cm": 0.52}, "Hf": {"coordination": 6.4, "bond_A": 2.111, "bader_charge_e": 2.72, "mean_born_charge_e": 5.03, "shift_against_O_pm_per_MV_per_cm": 0.52}, "O": {"coordination": 3.2, "bond_A": 2.075, "bader_charge_e": -1.4, "mean_born_charge_e": -2.48}}, "largest_shear_stress_that_the_held_shape_leaves_GPa": 2.9, "vacancies'_and_guest_anions'_sites": [{"what": "anion vacancy", "bonded_sites": ["Al", "Hf", "Hf"], "nearest_dopant_A": 2.1, "nearest_vacancy_A": 5.1}, {"what": "anion vacancy", "bonded_sites": ["Al", "Al", "Hf"], "nearest_dopant_A": 2.1, "nearest_vacancy_A": 5.1}], "effective_polar_frequency_per_cm": 339, "ions'_part_of_the_permittivity_33": {"linear": 12.6, "between fields of ±1 MV/cm": 12.6}}}}, "changes": {"from": "HfO2 with Al on 12.5% of the cation sites and compensating vacancies on 3.12% of the O sites, stress-free", "the polar phase's mean static permittivity": {"r²SCAN+rVV10": -1.8, "r²SCAN": -1.8, "PBEsol": -1.7, "LDA": -0.8, "HSE06": -1.6, "methods_agree_on_the_sign": "yes"}, "the polar phase's e33, in C/m²": {"r²SCAN+rVV10": 1.33, "r²SCAN": 1.33, "PBEsol": 1.23, "LDA": 1.0, "HSE06": 1.05, "methods_agree_on_the_sign": "yes"}, "the polar phase's d33 with its plane clamped, in pm/V": {"r²SCAN+rVV10": 4.19, "r²SCAN": 4.32, "PBEsol": 4.03, "LDA": 3.05, "HSE06": 2.32, "methods_agree_on_the_sign": "yes"}, "the tetragonal phase's mean static permittivity": {"r²SCAN+rVV10": -6.9, "r²SCAN": -5.5, "PBEsol": -7.6, "LDA": 1.1, "HSE06": -4.0, "methods_agree_on_the_sign": "no", "note": "In at least one method the other case's tetragonal cell is far from its pure phase."}, "the monoclinic phase's mean static permittivity": {"r²SCAN+rVV10": -0.2, "r²SCAN": -0.5, "PBEsol": -0.3, "LDA": -0.2, "HSE06": -0.4, "methods_agree_on_the_sign": "too close to tell"}}, "r²SCAN+rVV10_structure_of_the_polar_phase": {"cell_A": [[10.436, 0.0, 0.0], [0.0, 9.983, 0.0], [0.0, 0.0, 10.029]], "fractional_positions": {"Al": "0.9411 0.9703 0.9672; 0.5066 0.4984 0.9927; 0.1955 0.7771 0.9780; 0.2488 0.2543 0.9852", "Hf": "0.9874 0.9908 0.5016; 0.0070 0.7573 0.7491; 0.0326 0.7613 0.2474; 0.9963 0.4895 0.0015; 0.9873 0.4932 0.5047; 0.0163 0.2555 0.7553; 0.0214 0.2615 0.2625; 0.7537 0.9979 0.7407; 0.7767 0.9911 0.2473; 0.7325 0.7479 0.9996; 0.7357 0.7597 0.5007; 0.7654 0.4874 0.7540; 0.7753 0.4929 0.2530; 0.7435 0.2546 0.0050; 0.7307 0.2589 0.5004; 0.4815 0.9951 0.0002; 0.4837 0.9921 0.5061; 0.5060 0.7477 0.7556; 0.5229 0.7584 0.2531; 0.4827 0.4935 0.5006; 0.5117 0.2623 0.7602; 0.5175 0.2665 0.2416; 0.2576 0.9947 0.7637; 0.2755 0.9924 0.2501; 0.2377 0.7605 0.5092; 0.2659 0.4921 0.7629; 0.2649 0.4890 0.2478; 0.2387 0.2561 0.5031", "O": "0.8423 0.8586 0.8662; 0.8814 0.8564 0.6208; 0.8720 0.8533 0.3694; 0.9064 0.8515 0.1092; 0.9291 0.5937 0.8330; 0.8207 0.5910 0.5761; 0.9436 0.5904 0.3212; 0.8310 0.5907 0.0766; 0.8693 0.3539 0.8782; 0.8836 0.3541 0.6282; 0.8715 0.3547 0.3786; 0.9048 0.3534 0.1258; 0.9268 0.0861 0.8184; 0.8172 0.0898 0.5654; 0.9405 0.0903 0.3219; 0.8476 0.0909 0.0680; 0.5971 0.8858 0.8752; 0.6297 0.8896 0.6253; 0.6213 0.8970 0.3761; 0.6537 0.8884 0.1226; 0.6776 0.6538 0.8208; 0.5682 0.6579 0.5747; 0.6878 0.6563 0.3256; 0.5671 0.6474 0.0748; 0.6144 0.3981 0.8882; 0.6320 0.3948 0.6313; 0.6150 0.3940 0.3784; 0.6581 0.3834 0.1333; 0.6790 0.1603 0.8288; 0.5721 0.1563 0.5826; 0.6885 0.1607 0.3174; 0.5751 0.1566 0.0738; 0.3357 0.8606 0.9000; 0.3809 0.8585 0.6396; 0.3700 0.8579 0.3857; 0.4112 0.8782 0.1427; 0.4265 0.5873 0.8531; 0.3242 0.5973 0.5904; 0.4280 0.5968 0.3260; 0.3602 0.3425 0.8795; 0.3852 0.3574 0.6265; 0.3630 0.3575 0.3697; 0.4095 0.4196 0.1203; 0.4277 0.0884 0.8218; 0.3165 0.0918 0.5825; 0.4373 0.1014 0.3334; 0.3185 0.1182 0.0808; 0.0833 0.8902 0.8931; 0.1310 0.8961 0.6348; 0.1209 0.8942 0.3796; 0.1658 0.8715 0.1313; 0.1774 0.6659 0.8276; 0.0690 0.6601 0.5769; 0.1901 0.6547 0.3354; 0.1221 0.6281 0.0832; 0.1173 0.3977 0.8730; 0.1367 0.3939 0.6259; 0.1197 0.3980 0.3736; 0.1554 0.3432 0.1177; 0.1712 0.1545 0.8533; 0.0698 0.1588 0.5781; 0.1817 0.1550 0.3282"}}, "notes_on_the_results": {"doubts": ["The polar phase's softest strain has a modulus of 38 GPa in r²SCAN+rVV10, 30 GPa in r²SCAN, 31 GPa in PBEsol, 51 GPa in LDA and 16 GPa in HSE06, so the constants d that involve it are uncertain.", "In every method the tetragonal cell has distorted with the cell's own period, and only 33 to 67% of the Hf and Zr that could have eight bonds keep them. That can halve its permittivity."]}, "run_times": ["one phase's search with PET-MAD, and its r²SCAN+rVV10 relaxations in our DFT code, 6 runs (94 atoms): 500 to 4,273 s each on 8 vCPUs (AMD EPYC, Intel Xeon).", "r²SCAN+rVV10 relaxations and responses to fields and strains, for 3 phases, in our DFT code (94 atoms): 3,125 s on 16 vCPUs (AMD EPYC).", "the phases relaxed again in r²SCAN, in our DFT code, with steps from PET-MAD (94 atoms): 245 s on 8 vCPUs (AMD EPYC).", "r²SCAN relaxations and responses to fields and strains, for 3 phases, in our DFT code (94 atoms): 2,337 s on 16 vCPUs (AMD EPYC).", "the phases relaxed again in PBEsol, in our DFT code, with steps from PET-MAD (94 atoms): 204 s on 8 vCPUs (AMD EPYC).", "PBEsol relaxations and responses to fields and strains, for 3 phases, in our DFT code (94 atoms): 2,432 s on 16 vCPUs (Intel Xeon).", "the phases relaxed again in LDA, in our DFT code, with steps from PET-MAD (94 atoms): 335 s on 8 vCPUs (Intel Xeon).", "LDA relaxations and responses to fields and strains, for 3 phases, in our DFT code (94 atoms): 1,906 s on 16 vCPUs (Intel Xeon).", "HSE06 relaxations and responses to fields and strains, for 3 phases, in our DFT code (94 atoms): 14,798 s on 16 vCPUs (AMD EPYC)."]}